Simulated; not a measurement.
{"formula": "MoP", "space_group": "P-6m2", "property": "electric field gradients and quadrupole couplings", "method": {"name": "r²SCAN", "program": "dft", "known_error": "In our tests on 74 crystals, 83 quadrupole couplings of various elements lay typically 10% from the measured ones, and within 25% four times in five, though small ones can be far off."}, "notes": ["The gradients are for atoms at rest. Vzz is the tensor's principal value of largest size. A coupling is the size of eQVzz/h, for the isotope's tabulated quadrupole moment Q (Stone, IAEA, INDC(NDS)-0833, 2021)."], "caution": "Some of these results are doubtful; see the notes after them.", "structure": {"cell": {"a": 3.235, "c": 3.182}, "sites": [["Mo", "1a", 0, 0, 0], ["P", "1d", "1/3", "2/3", 0.5]], "relaxed_in": "r²SCAN", "starting_structure": "a measured one from the Crystallography Open Database"}, "values": {"sites": {"Mo": {"Vzz_1e21_V_per_m2": -0.69, "asymmetry": 0.0, "Vzz_axis": "along c", "isotope": "95Mo", "quadrupole_coupling_size_MHz": 0.365, "highest_NQR_line_MHz": 0.11}, "P": {"Vzz_1e21_V_per_m2": -0.47, "asymmetry": 0.0}}}, "ground_state": {"method": "r²SCAN", "program": "dft", "energy_above_hull_meV_per_atom": 0, "magnetic_order": "none"}, "notes_on_the_results": {"notes": ["By Löwdin's projections, Mo's d orbitals hold 5.51 electrons, and dxy + dx²−y² − (dxz + dyz)/2 − dz² is +0.13, with z along the axis of Vzz. These counts move charge from anions to cations, so they compare only between sites with like neighbours, and to about 0.03 electron. A positive imbalance makes Vzz more positive, but uneven p orbitals, which aren't counted, often outweigh it.", "At P, a coarser mesh of k-points may change the gradient by up to a quarter, or by 0.04 × 10²¹ V/m² where it is small."]}, "run_times": {"this_property": ["r²SCAN single point with electric field gradients, 2 runs (2 atoms): 10 s (16,250 k-points) and 23 s (35×35×35 k-mesh) on 4 vCPUs (AMD EPYC).", "r²SCAN single point (2 atoms, 21×21×21 k-mesh): 7 s on 4 vCPUs (AMD EPYC).", "Together these used 2.7 vCPU-minutes."]}}